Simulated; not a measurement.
{"material": "amorphous SiO₂/largely crystalline HfO₂ with an oxide layer of 50% Dy and 50% Ga", "family": "dipole layers between amorphous silica and largely crystalline hafnia", "design": {"dopant": "Ga", "codopant": "Dy", "share": 50}, "added_cations_1e14_per_cm2": {"Dy": 3.63, "Ga": 3.63}, "method": "Learned potentials made this structure. NEP89 quenched the two films, and PET-MAD relaxed them, and then, with every mass set to 25 u, melted the middle of the stack at 5000 K, held it at 3200 K for 4.5 ps, cooled it to 1400 K in 9 ps and then to 100 K, and relaxed it. r²SCAN in our DFT code at 500 eV (PAW, Γ point, dipole correction) then relaxed it for up to 12 steps, towards 0.12 eV/Å. Atoms tagged 0 stayed where the potentials put them, and those tagged 2 moved as one body. The undoped stacks' and crystalline oxides' values were calculated beforehand in our DFT code, with the same PAW files. A threshold shift is the vacuum step of a blank, which is the same stack with a layer of HfO₂, less this stack's. The learned potential is poor for open 4f shells, so it melted Y in place of Dy, and only the DFT relaxation tells the two apart. There Dy is trivalent, with its 4f electrons held in the core, so their levels are left out of the gap.", "check_against_measurements": "This method missed its check: for six elements, differences between mean shifts were 0.32 V off, where 0.25 was allowed and predicting no change gives 0.44. That supports a large change's direction, and not its size. The other quantities are unchecked. Measured with Dy alone, in other stacks: about −0.25 V from a 1 nm cap, of which an unknown share reached the interface (Van Elshocht et al., Journal of Vacuum Science and Technology B 27, 209, 2009). No measured shift was compared for Ga.", "limits": "There is no silicon channel, gate metal or fixed charge, and the layer was put at the interface by hand. The potentials have no explicit long-range electrostatics. PET-MAD's energies favour large dipoles more than r²SCAN's do, so it probably exaggerates differences between layers. The slab's free faces can set its gap. The melt's height is fixed by an assumed volume for each oxide, which the added thickness mostly repeats.", "note": "This is one small glass. Its step scatters from glass to glass by 0.6 to 1.2 V, depending on the layer, so only the mean of many is a prediction. A state's shares are as our DFT code divides it among the atoms, and another division would give other shares.", "caution": "Some of these results are doubtful; see the notes after them.", "zero_of_the_shifts": "The blank only adds HfO₂ to HfO₂, which should shift nothing, yet its vacuum step lies 0.26 ± 0.05 V from that of the stack with no layer, for an unknown cause. So the zero of these shifts is unsure by about that much, and those from the blank were mostly more negative than the measured ones. This layer's mean shift is negative from the blank and positive from the stack with no layer, so the calculation doesn't show which way it moves a threshold.", "threshold_shift_of_all_cells_V": {"mean": -0.204, "standard_error": 0.069, "cells": 127, "mean_from_the_stack_with_no_layer": 0.061}, "r2SCAN": {"vacuum_step_hafnia_less_silica_eV": -1.392, "slab_gap_eV": 3.649, "highest_filled_state_shares": {"Si": 0.02, "O": 0.94, "Hf": 0.03, "Ga": 0.0, "Dy": 0.01}, "lowest_empty_state_shares": {"Si": 0.01, "O": 0.47, "Hf": 0.45, "Ga": 0.05, "Dy": 0.02}, "threshold_shift_V": -0.386, "largest_force_left_eV_per_angstrom": 0.09, "dopants": {"Dy": {"effective_coordination_number": 4.77, "oxygen_bond_angstrom": 2.256, "share_of_its_oxygens_on_Si": 0.37, "share_of_its_oxygens_on_Hf": 0.74}, "Ga": {"effective_coordination_number": 4.14, "oxygen_bond_angstrom": 1.865, "share_of_its_oxygens_on_Si": 0.24, "share_of_its_oxygens_on_Hf": 0.82}}, "Si_O_Si_bridges": 43, "oxygens_on_one_Si": 10, "O_O_bonds": 0}, "structure_from_the_learned_potentials": {"cell_angstrom": [10.5, 10.5, 29.0], "elements": "Si O O Si O O O O O O O O O O Si O O O O Si O Si O Si O O O Si O O Si O Si Si O O O O O Si O O Si Si Si Si Si O O O O O O Si Si O O O Si Si Si Si O O O O O O Si Si O O O O O Hf O O Hf Hf O O O Hf Hf O Hf O Hf O O Hf O O O O O O O O O O Hf Hf O Hf O Hf Hf Hf O O Hf O O O O O O O O Hf O O O O O O Hf O O Hf O Hf Hf O Hf O Hf Hf Hf O O O O O Ga O O Ga Ga O O Dy Dy O O O Dy Ga O O O Dy", "tags": "01100000110010110111111101010010011001101110101111100110110000110000011012222112121222122211122222122121112111112111221112112121122211112221212211111111111111111111", "positions_angstrom": [[5.218, 5.362, 8.105], [0.201, 4.097, 12.186], [6.988, 3.119, 10.143], [4.324, 3.213, 6.216], [1.137, 1.319, 6.032], [6.629, 0.207, 6.234], [0.399, 10.289, 8.186], [4.559, 6.758, 7.546], [2.581, 4.184, 10.182], [8.501, 1.807, 15.142], [2.836, 3.386, 5.574], [2.194, 7.564, 6.762], [0.165, 5.323, 15.435], [7.838, 1.337, 8.351], [2.142, 2.72, 9.503], [0.401, 5.586, 9.955], [4.456, 1.588, 6.345], [9.024, 9.087, 9.835], [8.255, 5.448, 10.051], [2.667, 8.503, 10.135], [5.561, 5.363, 9.673], [4.351, 0.412, 9.883], [3.319, 1.618, 9.522], [7.295, 5.097, 13.373], [0.028, 6.51, 5.613], [1.056, 8.685, 10.102], [10.154, 7.907, 7.767], [1.89, 5.575, 10.73], [5.563, 3.87, 5.34], [4.366, 4.037, 7.638], [2.91, 2.121, 14.068], [4.326, 9.26, 6.393], [7.028, 4.199, 6.042], [9.576, 4.871, 9.252], [2.004, 5.87, 12.363], [3.38, 8.829, 8.758], [7.637, 2.713, 6.25], [5.283, 1.042, 11.083], [8.417, 3.916, 13.533], [1.472, 2.885, 6.31], [1.835, 2.06, 12.886], [6.793, 9.313, 11.384], [5.508, 1.11, 12.68], [0.607, 7.782, 6.443], [0.542, 2.551, 12.049], [0.201, 0.11, 6.564], [8.32, 9.812, 11.14], [6.437, 4.905, 11.981], [0.814, 2.768, 16.686], [10.341, 8.039, 15.337], [6.985, 1.733, 13.047], [1.792, 2.91, 7.902], [9.182, 0.542, 6.253], [6.848, 4.707, 10.418], [8.212, 2.128, 9.686], [9.522, 5.233, 7.663], [8.455, 0.935, 10.753], [3.507, 9.75, 10.831], [10.381, 8.952, 8.999], [7.81, 1.194, 6.75], [5.103, 0.162, 6.786], [3.623, 8.076, 7.332], [9.404, 3.237, 9.383], [0.962, 2.164, 10.506], [5.194, 0.178, 8.394], [0.514, 9.245, 5.729], [6.644, 5.122, 7.337], [0.252, 3.848, 5.837], [9.777, 5.136, 6.076], [8.439, 2.259, 13.571], [2.795, 3.585, 14.811], [8.309, 4.967, 5.354], [3.935, 9.381, 20.016], [5.494, 8.409, 21.836], [5.495, 5.69, 21.651], [1.997, 6.944, 23.233], [1.996, 5.69, 21.651], [8.16, 6.479, 13.328], [9.657, 1.888, 16.889], [5.492, 1.689, 23.224], [0.622, 7.087, 19.865], [3.742, 0.396, 23.589], [5.148, 2.005, 18.763], [7.243, 9.526, 22.121], [0.244, 4.281, 22.139], [1.991, 3.164, 21.842], [5.434, 7.617, 19.642], [7.241, 2.836, 23.659], [8.991, 1.689, 23.227], [8.994, 3.167, 21.846], [4.434, 2.133, 13.416], [3.426, 7.015, 17.103], [8.297, 3.368, 17.363], [7.243, 8.09, 23.655], [1.987, 0.44, 21.638], [8.998, 5.695, 21.657], [8.991, 0.442, 21.638], [1.996, 8.411, 21.835], [8.733, 8.344, 17.887], [0.242, 2.835, 23.66], [5.492, 0.438, 21.637], [5.339, 10.204, 13.53], [3.744, 4.279, 22.131], [1.831, 5.491, 19.532], [0.331, 4.258, 19.998], [5.309, 3.981, 19.037], [3.746, 8.092, 23.654], [1.933, 8.775, 19.383], [7.019, 8.521, 13.302], [9.432, 6.746, 16.528], [10.251, 0.067, 17.382], [2.261, 5.306, 17.466], [5.495, 6.942, 23.234], [7.176, 6.841, 19.927], [5.62, 8.885, 18.049], [7.59, 6.342, 16.166], [7.241, 0.394, 23.594], [3.747, 5.647, 23.606], [8.894, 9.313, 12.583], [7.117, 4.065, 19.95], [9.507, 1.997, 19.074], [3.745, 9.527, 22.117], [5.185, 6.167, 18.12], [5.036, 0.49, 16.471], [7.245, 5.647, 23.611], [0.05, 9.482, 19.965], [8.995, 8.413, 21.843], [3.277, 7.127, 19.316], [8.95, 3.967, 19.171], [5.494, 3.163, 21.84], [0.252, 5.648, 23.614], [1.991, 1.689, 23.226], [9.347, 5.834, 18.419], [4.47, 0.163, 18.423], [9.018, 7.471, 19.746], [1.594, 7.943, 17.558], [0.246, 9.529, 22.119], [0.239, 0.394, 23.594], [8.997, 6.946, 23.24], [9.013, 0.088, 19.231], [7.244, 4.281, 22.136], [9.77, 1.798, 12.787], [3.742, 2.836, 23.655], [0.249, 8.092, 23.653], [2.828, 6.875, 10.284], [5.451, 7.307, 13.161], [5.967, 5.534, 16.222], [6.126, 4.771, 14.439], [5.584, 3.919, 17.049], [1.578, 4.257, 16.059], [4.286, 10.06, 15.06], [3.38, 8.634, 15.765], [2.568, 10.317, 18.087], [6.541, 2.081, 16.478], [10.395, 5.828, 13.332], [3.595, 4.394, 19.958], [7.056, 9.04, 15.254], [7.564, 9.415, 20.021], [1.252, 9.541, 16.106], [7.246, 9.23, 17.017], [4.236, 6.058, 15.582], [2.746, 0.703, 14.892], [7.656, 0.491, 17.617], [4.246, 5.69, 13.426]]}, "structure_after_r2SCAN": {"cell_angstrom": [10.5, 10.5, 29.0], "elements": "Si O O Si O O O O O O O O O O Si O O O O Si O Si O Si O O O Si O O Si O Si Si O O O O O Si O O Si Si Si Si Si O O O O O O Si Si O O O Si Si Si Si O O O O O O Si Si O O O O O Hf O O Hf Hf O O O Hf Hf O Hf O Hf O O Hf O O O O O O O O O O Hf Hf O Hf O Hf Hf Hf O O Hf O O O O O O O O Hf O O O O O O Hf O O Hf O Hf Hf O Hf O Hf Hf Hf O O O O O Ga O O Ga Ga O O Dy Dy O O O Dy Ga O O O Dy", "tags": "01100000110010110111111101010010011001101110101111100110110000110000011012222112121222122211122222122121112111112111221112112121122211112221212211111111111111111111", "positions_angstrom": [[5.218, 5.362, 8.105], [0.39, 4.105, 12.204], [6.985, 3.123, 10.08], [4.324, 3.213, 6.216], [1.137, 1.319, 6.032], [6.629, 0.207, 6.234], [0.399, 10.289, 8.186], [4.559, 6.758, 7.546], [2.64, 4.178, 10.148], [8.643, 1.74, 14.943], [2.836, 3.386, 5.574], [2.194, 7.564, 6.762], [0.236, 5.18, 15.279], [7.838, 1.337, 8.351], [2.186, 2.718, 9.47], [0.416, 5.564, 9.958], [4.456, 1.588, 6.345], [9.0, 9.09, 9.766], [8.256, 5.454, 10.026], [2.66, 8.503, 10.129], [5.553, 5.372, 9.669], [4.356, 0.388, 9.851], [3.345, 1.607, 9.498], [7.413, 5.01, 13.263], [0.028, 6.51, 5.613], [1.046, 8.69, 10.113], [10.154, 7.907, 7.767], [1.925, 5.55, 10.703], [5.563, 3.87, 5.34], [4.366, 4.037, 7.638], [3.049, 2.046, 13.917], [4.326, 9.26, 6.393], [7.028, 4.199, 6.042], [9.585, 4.872, 9.248], [2.142, 5.88, 12.32], [3.38, 8.829, 8.758], [7.637, 2.713, 6.25], [5.35, 1.015, 10.988], [8.507, 3.812, 13.278], [1.472, 2.885, 6.31], [2.011, 2.008, 12.708], [6.806, 9.282, 11.262], [5.625, 1.027, 12.565], [0.607, 7.782, 6.443], [0.676, 2.561, 11.98], [0.201, 0.11, 6.564], [8.321, 9.816, 11.063], [6.443, 4.847, 11.935], [1.018, 2.606, 16.426], [10.548, 7.793, 14.925], [7.1, 1.622, 12.94], [1.792, 2.91, 7.902], [9.182, 0.542, 6.253], [6.853, 4.702, 10.369], [8.224, 2.137, 9.665], [9.522, 5.233, 7.663], [8.468, 0.945, 10.725], [3.504, 9.747, 10.831], [10.381, 8.952, 8.999], [7.81, 1.194, 6.75], [5.103, 0.162, 6.786], [3.623, 8.076, 7.332], [9.416, 3.244, 9.388], [0.983, 2.18, 10.422], [5.194, 0.178, 8.394], [0.514, 9.245, 5.729], [6.644, 5.122, 7.337], [0.252, 3.848, 5.837], [9.777, 5.136, 6.076], [8.568, 2.18, 13.38], [2.955, 3.522, 14.626], [8.309, 4.967, 5.354], [4.07, 9.289, 19.734], [5.659, 8.318, 21.543], [5.66, 5.599, 21.358], [2.163, 6.854, 22.94], [2.162, 5.6, 21.358], [8.245, 6.403, 13.177], [9.83, 1.793, 16.637], [5.657, 1.598, 22.932], [0.769, 7.001, 19.608], [3.908, 0.305, 23.296], [5.268, 1.889, 18.62], [7.408, 9.436, 21.829], [0.41, 4.191, 21.846], [2.157, 3.073, 21.55], [5.588, 7.563, 19.342], [7.406, 2.745, 23.366], [9.156, 1.598, 22.934], [9.159, 3.076, 21.553], [4.593, 2.063, 13.332], [3.522, 6.91, 16.82], [8.474, 3.285, 17.106], [7.408, 8.0, 23.362], [2.153, 0.35, 21.345], [9.163, 5.604, 21.364], [9.156, 0.351, 21.345], [2.161, 8.32, 21.542], [8.91, 8.28, 17.624], [0.407, 2.745, 23.367], [5.658, 0.347, 21.344], [5.44, 10.11, 13.375], [3.909, 4.188, 21.838], [1.979, 5.405, 19.258], [0.505, 4.153, 19.717], [5.475, 3.808, 18.868], [3.911, 8.002, 23.361], [2.06, 8.685, 19.082], [7.056, 8.418, 13.139], [9.583, 6.666, 16.315], [10.391, -0.053, 17.074], [2.356, 5.214, 17.207], [5.66, 6.852, 22.941], [7.318, 6.755, 19.616], [5.806, 8.891, 17.825], [7.759, 6.234, 15.974], [7.406, 0.304, 23.301], [3.912, 5.557, 23.313], [8.913, 9.302, 12.483], [7.312, 3.962, 19.692], [9.703, 1.903, 18.796], [3.91, 9.436, 21.825], [5.333, 6.205, 17.786], [5.169, 0.478, 16.248], [7.41, 5.557, 23.319], [0.205, 9.4, 19.681], [9.16, 8.323, 21.551], [3.398, 7.05, 19.002], [9.124, 3.872, 18.897], [5.66, 3.072, 21.547], [0.417, 5.558, 23.322], [2.156, 1.598, 22.933], [9.523, 5.746, 18.176], [4.582, 0.091, 18.166], [9.166, 7.388, 19.495], [1.641, 7.845, 17.265], [0.411, 9.438, 21.827], [0.404, 0.303, 23.302], [9.162, 6.855, 22.947], [9.178, 0.005, 18.948], [7.409, 4.19, 21.844], [9.934, 1.731, 12.667], [3.907, 2.746, 23.362], [0.414, 8.001, 23.36], [2.806, 6.872, 10.208], [5.52, 7.191, 13.042], [6.099, 5.474, 16.075], [6.298, 4.622, 14.365], [5.754, 3.835, 16.914], [1.688, 4.149, 15.823], [4.401, 9.997, 14.89], [3.51, 8.552, 15.547], [2.693, 10.193, 17.787], [6.705, 2.055, 16.167], [10.549, 5.983, 13.271], [3.746, 4.322, 19.683], [7.154, 8.935, 15.075], [7.744, 9.314, 19.742], [1.371, 9.425, 15.795], [7.401, 9.194, 16.806], [4.346, 5.928, 15.348], [2.852, 0.616, 14.709], [7.813, 0.462, 17.364], [4.372, 5.504, 13.225]]}, "notes_on_the_results": {"known_limit": "Where our DFT code holds a lanthanide's 4f shell in the core, it uses pslibrary's PAW files with an added f projector. That projector was set by agreement with VASP, so a repeat in VASP isn't wholly independent. "}, "run_times": ["melt and quench of 2 cells with the learned potential PET-MAD, 64 runs (164 atoms): 2,379 to 7,115 s each on 4 vCPUs (AMD EPYC, Intel Xeon).", "r²SCAN relaxation in our DFT code, 128 runs (164 atoms): 133 to 1,207 s each on 16 vCPUs (AMD EPYC, Intel Xeon).", "HSE06 single point in our DFT code, 4 runs (164 atoms): 446 to 975 s each on 16 vCPUs (AMD EPYC, Intel Xeon)."]}